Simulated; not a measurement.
{"formula": "(SF3)(BF4)", "space_group": "Pnma", "property": "band gap", "method": {"name": "HSE06, without phonons or spin–orbit coupling, but for the values that name the coupling", "program": "dft", "known_error": "In our tests on crystals of molecules or rare-gas atoms, HSE06's gap was 2 to 4.6 eV narrower than our G₀W₀'s and 3.8 narrower than one measured band gap, though 0.3 above one edge of absorption."}, "notes": ["HSE06's band edges were sought on its k-mesh, at points where the ground state's bands lie at or near their edges, and where its own levels pointed to a narrower gap. So a place that symmetry doesn't fix is usually taken from those bands, and is only rough.", "Coordinates of k are in the reciprocal axes of the conventional cell."], "structure": {"cell": {"a": 9.142, "b": 5.488, "c": 8.836}, "sites": [["B", "4c", 0.0163, 0.25, 0.1674], ["S", "4c", 0.2753, 0.25, 0.6105], ["F", "4c", 0.0733, 0.25, 0.0222], ["F", "4c", 0.2118, 0.25, 0.7701], ["F", "4c", 0.3625, 0.25, 0.3383], ["F", "8d", 0.0648, 0.0418, 0.2459], ["F", "8d", 0.1802, 0.0412, 0.5495]], "relaxed_in": "r²SCAN+rVV10", "starting_structure": "a measured one from the Crystallography Open Database"}, "values": {"band_gap_eV": 7.58, "gap_type": "indirect, but nearly direct", "valence_top_at": "near k = (0.01, 0.4, 0.01)", "conduction_bottom_at": "zone-boundary point k = (0, 0.5, 0.5)", "least_direct_gap_eV": 7.6, "least_direct_gap_at": "zone-boundary point k = (0, 0.5, 0.5)", "band_gap_with_spin_orbit_eV": 7.58}, "ground_state": {"method": "r²SCAN+rVV10", "program": "dft", "energy_above_hull_meV_per_atom": 0, "band_gap_eV": 6.04, "magnetic_order": "none"}, "notes_on_the_results": {"notes": ["Spin–orbit coupling doesn't change the gap in r²SCAN on this structure, and so is taken not to change HSE06's.", "The remaining notes are on the crystal's structure and ground state.", "Its volume ends 11% smaller than in the measured structure from which it began. The calculation leaves out thermal and zero-point expansion."]}, "run_times": {"this_property": ["HSE06 single point with band energies (36 atoms, 18 k-points, bands at 7 k-points): 24 s on 16 vCPUs (AMD EPYC).", "r²SCAN single point, 2 runs (36 atoms): 13 s (24 k-points) and 36 s (90 k-points) on 4 vCPUs (Intel Xeon 6975P-C).", "r²SCAN single point with band energies, 4 runs (36 atoms, 24 k-points): from 14 s (bands at 8 k-points) to 32 s (bands at 6 k-points) on 4 vCPUs (Intel Xeon), summing to 1.7 min.", "r²SCAN+SOC single point with band energies (36 atoms, 24 k-points, with a search for the band edges over many further k-points): 21 s on 16 vCPUs (AMD EPYC).", "Together these used 22 vCPU-minutes.", "Of these, the runs added for a study of the band edges with spin–orbit coupling (methods run: r²SCAN, r²SCAN+SOC) used 16 vCPU-minutes.", "A calculation may also rest on runs that weren't added for it."]}}